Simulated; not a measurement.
{"formula": "Bi2AlS4I", "space_group": "C2/m", "property": "electric field gradients and quadrupole couplings", "method": {"name": "r²SCAN+rVV10", "program": "dft", "known_error": "In our tests on 74 crystals, 83 quadrupole couplings of various elements lay typically 10% from the measured ones, and within 25% four times in five, though small ones can be far off."}, "notes": ["The gradients are for atoms at rest. Vzz is the tensor's principal value of largest size. A coupling is the size of eQVzz/h, for the isotope's tabulated quadrupole moment Q (Stone, IAEA, INDC(NDS)-0833, 2021, and for Bi arXiv:2503.19488). A site's number counts its element's sites in the structure's order. The gradients are calculated with harder PAW data than usual, which can change the gradients at elements other than Bi by about a tenth.", "Spin–orbit coupling is left out, which can move the gradients at and beside Bi and I. In our tests it moved some heavy elements' by next to nothing, and Bi's in Bi₂Se₃ by over half.", "The remaining notes are on the crystal's structure and ground state.", "Without spin–orbit coupling, the gap in r²SCAN+rVV10 of a compound of Pb, Bi or Po can be far wider than the real one, as it is in PbTe and Bi₂Te₃.", "With spin–orbit coupling a gap in r²SCAN+rVV10 is usually too narrow, so it needn't be nearer the real one than the gap without."], "caution": "Some of these results are doubtful; see the notes after them.", "structure": {"cell": {"a": 12.049, "b": 3.821, "c": 9.902, "beta": 116.26}, "sites": [["Bi", "4i", 0.2098, 0, 0.7747], ["Al", "2a", 0, 0, 0], ["S", "4i", 0.1489, 0, 0.2555], ["S", "4i", 0.3904, 0, 0.056], ["I", "2d", 0, 0.5, 0.5]], "relaxed_in": "r²SCAN+rVV10", "starting_structure": "a calculated one, made by putting other elements into a structure from the Materials Project or the Crystallography Open Database and relaxing it with the learned potential PET-OMat"}, "values": {"sites": {"Bi": {"Vzz_1e21_V_per_m2": -21.0, "asymmetry": 0.81, "Vzz_axis": "at 55° to its shortest bond (to S)", "isotope": "209Bi", "quadrupole_coupling_size_MHz": 214, "highest_NQR_line_MHz": 33.7}, "Al": {"Vzz_1e21_V_per_m2": -2.69, "asymmetry": 0.29, "isotope": "27Al", "quadrupole_coupling_size_MHz": 9.55, "highest_NQR_line_MHz": 2.82}, "S1": {"Vzz_1e21_V_per_m2": -6.47, "asymmetry": 0.12, "isotope": "33S", "quadrupole_coupling_size_MHz": 10.9, "highest_NQR_line_MHz": 5.44}, "S2": {"Vzz_1e21_V_per_m2": -2.54, "asymmetry": 0.91, "isotope": "33S", "quadrupole_coupling_size_MHz": 4.27, "highest_NQR_line_MHz": 2.41}, "I": {"Vzz_1e21_V_per_m2": 30.1, "asymmetry": 0.71, "isotope": "127I", "quadrupole_coupling_size_MHz": 500, "highest_NQR_line_MHz": 139}}}, "ground_state": {"method": "r²SCAN+rVV10", "program": "dft", "energy_above_hull_meV_per_atom": 38, "magnetic_order": "none"}, "notes_on_the_results": {"notes": ["By Löwdin's projections, Bi's p orbital along the axis of Vzz holds 0.78 electrons, and the two across it 0.71 each on average. These counts move charge from anions to cations, so they compare only between sites with like neighbours, and to about 0.03 electron. In our tests an imbalance of under 0.2 electron followed the gradient poorly.", "Where the asymmetry is near 1, Vzz's sign and axis say little."]}, "run_times": {"this_property": ["r²SCAN+rVV10 single point with electric field gradients (8 atoms, 200 k-points, 800 eV cutoff): 27 s on 4 vCPUs (AMD EPYC).", "r²SCAN+rVV10 single point (8 atoms, 200 k-points): 17 s on 4 vCPUs (AMD EPYC).", "Together these used 2.9 vCPU-minutes."]}}